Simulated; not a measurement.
{"formula": "Ta2NiS5", "space_group": "Cmcm", "property": "relaxed structure and ground state", "method": {"name": "revPBE+D3", "program": "dft", "in_general": "The crystal is relaxed with density functional theory in a plane-wave PAW code, using revPBE+D3, with spin. That is revPBE, a GGA functional, with the D3(BJ) correction for dispersion forces. DFT starts from a learned potential's guess (PET-MAD or PET-OMat) where that lies near the starting structure, and from the starting structure too where the guess goes far. A few collinear magnetic orders are tried wherever a moment survives, and the relaxation keeps the starting symmetry unless such an order lowers it. All this is at 0 K, for perfectly ordered crystals, without zero-point energy, spin–orbit coupling or a Hubbard U."}, "values": {"volume_Å3_per_atom": 18.2, "density_g_per_cm3": 6.63, "formation_energy_eV_per_atom": -0.96, "band_gap_eV": 0.0, "magnetic_order": "none"}, "structure": {"cell": {"a": 3.35, "b": 11.631, "c": 14.945}, "sites": [["Ni", "4c", 0, 0.1992, 0.25], ["Ta", "8f", 0, 0.2779, 0.607], ["S", "4c", 0, 0.8274, 0.25], ["S", "8f", 0, 0.0769, 0.1373], ["S", "8f", 0, 0.3608, 0.0489]], "relaxed_in": "revPBE+D3", "starting_structure": "a calculated one from the Materials Project", "before_relaxation": {"space_group": "Cmcm", "cell": {"a": 3.43, "b": 12.67, "c": 15.162}, "sites": [["Ni", "4c", 0, 0.1992, 0.25], ["Ta", "8f", 0, 0.2782, 0.609], ["S", "4c", 0, 0.8138, 0.25], ["S", "8f", 0, 0.0904, 0.1361], ["S", "8f", 0, 0.3467, 0.0501]]}}, "notes_on_the_results": {"notes": ["Relaxed Ta₂NiS₅: space group Cmcm, 16 atoms in the primitive cell, 18.20 Å³ per atom, 6.63 g/cm³", "Neighbours: Ni has 4 S (2 at 2.20 and 2 at 2.24 Å) and 4 Ta at 2.73 Å [NiS₄ tetrahedron, angles 97 to 115°]. Ta has 6 S at 2.42 to 2.52 Å and 2 Ni at 2.73 Å [TaS₆ octahedron, angles 85 to 101°]. S1 has 2 Ni at 2.24 Å and 2 Ta at 2.46 Å. S2 has 1 Ni at 2.20 Å and 2 Ta at 2.42 Å. S3 has 3 Ta (2 at 2.48 and 1 at 2.52 Å). The shortest Ni–Ni distance is 3.35 Å and Ta–Ta 3.35 Å.", "The strongest bonds, judged by their lengths, form layers, and the shortest contact between those is S–S at 3.30 Å.", "Formation energy: −0.960 eV per atom, from ferromagnetic fcc Ni (space group Fm-3m), bcc Ta (space group Im-3m) and orthorhombic S₈ (space group Fddd).", "Magnetism: no moments. No lower state came from starting with parallel or opposed spins.", "Band gap (revPBE+D3): none, as the valence and conduction bands overlap, by at least 0.12 eV. The density of states at the Fermi level, averaged over about 0.1 eV, is 0.19 per eV per atom."]}, "run_times": {"this_calculation": ["revPBE+D3 single point, 3 runs (16 atoms): from 12 s (40 k-points, spin-polarised) to 16 s (160 k-points, light settings) on 4 vCPUs (AMD EPYC), summing to 43 s.", "revPBE+D3 single point, 8 runs (spin-polarised, light settings): from 10 s (16 atoms, 225 k-points) to 24 s (32 atoms, 80 k-points) on 16 vCPUs, summing to 2.1 min.", "revPBE+D3 relaxation, 3 runs (16 atoms): from 10 s (300 k-points, 4 steps) to 21 s (225 k-points, 9 steps) on 16 vCPUs, summing to 42 s.", "revPBE+D3 single point with band energies, 3 runs (16 atoms, 225 k-points): from 7 s (bands at 40 k-points) to 26 s (bands at 504 k-points) on 16 vCPUs (AMD EPYC), summing to 43 s.", "revPBE+D3 single point with band energies (16 atoms, 225 k-points, bands at 17 k-points): 12 s on 4 vCPUs (AMD EPYC).", "s-dftd3, D3 dispersion energies at several volumes (16 atoms): 1 s on 4 vCPUs (AMD EPYC).", "Together these used 60 vCPU-minutes."]}}